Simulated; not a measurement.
{"formula": "LaVNiP2", "space_group": "I-4m2", "property": "magnetocrystalline anisotropy and orbital moments", "method": {"name": "r²SCAN with spin–orbit coupling, in the projected form, by second variation, summed by tetrahedra", "program": "dft", "known_error": "On 20 ferromagnetic metals in our tests, given their measured structures and orders, it had the measured easy direction for 16 and the anisotropy constant within a factor of two for 10, but another order can reverse its sign. r²SCAN has no unique form for spins that can tilt. On 60 random magnets with small cells, in the DFT code but with smearing, older PAW data and coarser k-meshes, the spin–orbit part in its multicollinear form, which we trust less, differed from the projected form's by a median of 21%, and had the other sign for 6. In the projected form, second variation came within 10% of self-consistent runs for 56 of the 58 of those that had both."}, "notes": ["The anisotropy field is 2K/M, the magnetic hardness is √(K/μ₀M²), and the bound on the energy product is for a coercivity as large as that field.", "The anisotropy is for 0 K, and includes the dipolar energy. We haven't tested the orbital moments against measurements.", "The remaining notes are on the crystal's structure and ground state.", "r²SCAN can give a metal moments that are too large, or that the real one lacks, and can choose the wrong order."], "structure": {"cell": {"a": 3.852, "c": 11.727}, "sites": [["La", "2a", 0, 0, 0], ["V", "2c", 0, 0.5, 0.25], ["Ni", "2d", 0, 0.5, 0.75], ["P", "4e", 0, 0, 0.3592]], "relaxed_in": "r²SCAN", "starting_structure": "a calculated one from the Alexandria database"}, "values": {"anisotropy_constant_MJ_per_m3": 0.4, "anisotropy_energy_meV_per_magnetic_atom": 0.22, "easy_axis": "c", "direction_is_clear_of_the_k_point_error": true, "anisotropy_field_T": 3.8, "magnetic_hardness_parameter": 2.67, "bound_on_the_energy_product_kJ_per_m3": 14, "spin_magnetisation_T": 0.27, "orbital_moments_μB": {"spins along c": {"La": -0.026, "V": -0.017, "Ni": 0.007}, "spins along a": {"La": -0.014, "V": -0.015, "Ni": -0.004}}}, "ground_state": {"method": "r²SCAN", "program": "dft", "energy_above_hull_meV_per_atom": 103, "magnetic_order": "ferromagnetic"}, "notes_on_the_results": {"notes": ["Spin–orbit coupling is added to the collinear state by second variation. In r²SCAN the spin moments within atomic spheres are La 0.17, V 1.42, Ni −0.04, P −0.06 μB.", "The easy axis is c. Spins at right angles to it, along a, cost 0.218 meV per magnetic atom more, so K = 0.40 MJ/m³.", "In meV per magnetic atom, the energy along a less that along c is made of +0.221 from spin–orbit coupling in second variation with smearing, −0.001 from removing the smearing and −0.003 from the dipolar fields between the atoms (without a sample's shape). Half the change in each element's spin–orbit energy is La +0.177, V +0.053, Ni −0.014, P +0.002. That splits what two elements cause together equally between them, and would add up to the first part if second order were exact.", "Orbital moments are means over a site's atoms, projected on orthogonalised (Löwdin) atomic orbitals, in second variation, and positive where parallel to the atom's spin.", "The dipolar part is summed over the spin density of the run without spin–orbit coupling. It leaves out each atom's field on itself, taking an atom to be all the points that lie nearest to it. With touching spheres as the atoms, it would be +0.001 meV per magnetic atom, in place of −0.003.", "In its projected form, r²SCAN sees the spin density only along the direction that is being tested, so a tilt of the spins away from that direction has no exchange field.", "The finest k-mesh has 4,096 points. The directions' energies are summed on it by tetrahedra, which have no smearing but converge more slowly with the k-mesh. The density, the spin and orbital moments and the elements' shares have a Gaussian smearing of 0.1 eV. The PAW data and the cutoff, of 528 eV, are the defaults of the DFT code."]}, "run_times": {"this_property": ["r²SCAN single point (5 atoms, 512 k-points, spin-polarised): 20 s on 4 vCPUs (Intel Xeon).", "NumPy and SciPy, dipolar sum over the spin density: 2 s on 4 vCPUs (Intel Xeon).", "r²SCAN single point with force-theorem magnetic anisotropy, continued from the converged state, 2 runs (5 atoms, 512 k-points, spin-polarised): 38 s and 1.9 min (4,096-point k-mesh for the non-self-consistent bands) on 4 vCPUs (Intel Xeon).", "Together these used 12 vCPU-minutes."]}}